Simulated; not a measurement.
{"formula": "Ca4PdAu3", "space_group": "Pmm2", "property": "Mössbauer parameters", "of": {"nucleus": "197Au"}, "method": {"name": "r²SCAN", "program": "dft", "known_error": "Those of linear gold(I) were 11 to 38% too small, and those of square-planar gold(III) up to 1.9 mm/s off, most of all where the measured one is near zero."}, "notes": ["Spin–orbit coupling is left out, which can move the gradients at and beside Au. In our tests it moved some heavy elements' by next to nothing, and Bi's in Bi₂Se₃ by over half.", "Where the asymmetry is near 1, the signs and Vzz's axis say little.", "The line was fitted to shifts from −1.47 to +2.45 mm/s, so one outside that range may be further off."], "structure": {"cell": {"a": 4.015, "b": 4.524, "c": 10.911}, "sites": [["Ca", "1a", 0, 0, 0], ["Ca", "1b", 0, 0.5, 0.2891], ["Ca", "1c", 0.5, 0, 0.5122], ["Ca", "1d", 0.5, 0.5, 0.7845], ["Pd", "1a", 0, 0, 0.7238], ["Au", "1b", 0, 0.5, 0.5697], ["Au", "1c", 0.5, 0, 0.2269], ["Au", "1d", 0.5, 0.5, 0.0666]], "relaxed_in": "r²SCAN", "starting_structure": "a calculated one from the Open Quantum Materials Database"}, "values": {"sites": {"Au1": {"isomer_shift_mm_per_s": null, "quadrupole_splitting_mm_per_s": 1.79, "Vzz_1e21_V_per_m2": 16.0, "asymmetry": 0.6, "Vzz_axis": "along a"}, "Au2": {"isomer_shift_mm_per_s": null, "quadrupole_splitting_mm_per_s": 1.58, "Vzz_1e21_V_per_m2": 14.4, "asymmetry": 0.48, "Vzz_axis": "along a"}, "Au3": {"isomer_shift_mm_per_s": null, "quadrupole_splitting_mm_per_s": 1.56, "Vzz_1e21_V_per_m2": 13.0, "asymmetry": 0.91, "Vzz_axis": "along a"}}}, "ground_state": {"method": "r²SCAN", "program": "dft", "energy_above_hull_meV_per_atom": 2, "magnetic_order": "none"}, "notes_on_the_results": {"notes": ["The parameters are for atoms at rest. Velocities are for the γ ray of 77.3 keV. The splitting has the sign of eQVzz, for the ground level's tabulated quadrupole moment Q of +547 mb (Stone, IAEA, INDC(NDS)-0833, 2021). A site's number counts its element's sites in the structure's order.", "At Au1 the isomer shift comes out as +6.81 mm/s.", "At Au2 the isomer shift comes out as +6.52 mm/s.", "At Au3 the isomer shift comes out as +6.62 mm/s.", "By Löwdin's projections in the DFT code, Au1's d orbitals hold 9.70 electrons, and dxy + dx²−y² − (dxz + dyz)/2 − dz² is −0.01, with z along the axis of Vzz; Au2's d orbitals hold 9.72 electrons, and dxy + dx²−y² − (dxz + dyz)/2 − dz² is −0.01, with z along the axis of Vzz; Au3's d orbitals hold 9.72 electrons, and dxy + dx²−y² − (dxz + dyz)/2 − dz² is −0.01, with z along the axis of Vzz. These counts move charge from anions to cations, so they compare only between sites with like neighbours, and to about 0.03 electron. A positive imbalance makes Vzz more positive, but uneven p orbitals, which aren't counted, often outweigh it.", "The isomer shift is against a source in Pt, from the density at the nucleus by a straight line that is fitted to the measured shifts of 12 sites. It misses those by nearly a fifth of their range, so the shift isn't given as a value."]}, "run_times": {"this_property": ["r²SCAN single point with electric field gradients (8 atoms, 1,950 k-points): 5.5 min on 4 vCPUs (Intel Xeon).", "r²SCAN single point with electric field gradients on a coarser k-mesh as a check (8 atoms, 880 k-points): 1.9 min on 4 vCPUs (Intel Xeon).", "r²SCAN single point (8 atoms, 432 k-points): 52 s on 4 vCPUs (AMD EPYC).", "Together these used 33 vCPU-minutes."]}}